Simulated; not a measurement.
{"series": "The residual resistivity of Ta2N (anti-CdI2 type) with Al on sites of Ta", "what_changes": "their number", "about": "These values are gathered from the members' own records, and the series may have further members that aren't given here. A pair of members is compared in the methods that have both. The methods disagree on it if two put it in opposite orders, each by more than any stated margin, and it's otherwise too close to tell if one is within that margin. Signs are counted likewise. A percentage is null where the mean size is within the margin. Agreement between methods doesn't show that they're right.", "quantities": [{"quantity": "the residual resistivity, in µΩ·cm", "methods_and_checks": ["The Kubo–Greenwood formula on plane-wave DFT in VASP, with our own extrapolation from an added scattering rate η to none, in three random supercells of about 200 sites, with their atoms at rest after relaxations by a learned potential and then PBEsol. The cells' scatter leaves a value unsure by several per cent or more, in all the methods alike, so close members' order is unsure. We didn't calculate whether a crystal would hold so much disorder. We compared about 680 of our results with about 3 defects for each 100 sites, in PBEsol, with the dilute limit by another method and program, which they needn't match exactly. In hosts with ample carriers, about 530 defects with no spin gave a median of 0.99 times that limit, with four fifths between 0.78 and 1.22 times, and all between 0.3 and 2.5. Another 70 weak scatterers, whose limit is under 5 µΩ·cm, gave 0.8 to 2.3 times, and 34 that were run with spin 0.2 to 1.9. In semimetals and other hosts with few carriers, 46 gave 0.1 to 3.3 times. That leaves out the cases that we call unresolved and ten whose guests lay in another place, and no larger amount was compared. The functionals share these errors, so their spread is no bound on them. This method narrowly passed its lab check on crystals. r²SCAN (or PBEsol, for three with moments) was off by a factor of 1.32 on average, where our limit for passing is 1.35, against the measured residual resistivities of 21 crystals with 2 to 26% of vacancies or solutes. It gave 0.6 to 1.3 times the measured value, but 3.5 times for one nitride whose perfect crystal is unstable. It put in the right order all ten pairs that differ only in amount, and whose measured values differ by over 20%. None had interstitials or exchanged atoms, and none was of NiAl, TiN, Ru, Mo, Rh or Ir."], "members": [{"member": "3.0 for each 100 of all its sites, which is 5% of its Ta sites", "r²SCAN": 26.5, "PBEsol": 26.2, "LDA": 26.3}, {"member": "6.1 for each 100 of all its sites, which is 9% of its Ta sites", "r²SCAN": 50.0, "PBEsol": 49.6, "LDA": 50.1}, {"member": "12.1 for each 100 of all its sites, which is 18% of its Ta sites", "r²SCAN": 96.4, "PBEsol": 99.3, "LDA": 100.0}], "agreement": {"margin": 2.0, "all methods": {"on_each_member's_sign": {"agree": 3, "disagree": 0}, "on_each_pair's_order": {"agree": 3, "disagree": 0}}, "PBEsol against r²SCAN": {"on_each_member's_sign": {"agree": 3, "disagree": 0}, "on_each_pair's_order": {"agree": 3, "disagree": 0}, "mean_difference": 0.733, "mean_absolute_difference_as_percent_of_the_mean_size": 2.1, "mean_absolute_difference_in_changes_between_members_as_percent_of_their_mean_size": 4.7}, "LDA against r²SCAN": {"on_each_member's_sign": {"agree": 3, "disagree": 0}, "on_each_pair's_order": {"agree": 3, "disagree": 0}, "mean_difference": 1.17, "mean_absolute_difference_as_percent_of_the_mean_size": 2.3, "mean_absolute_difference_in_changes_between_members_as_percent_of_their_mean_size": 5.4}}}]}